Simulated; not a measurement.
{"material": "amorphous WO₃", "defect": "P in place of O", "method": "These results are calculated by density functional theory, in the hybrid HSE06 unless a key names another functional. The film is modelled by 6 periodic cells, with no surface, which were chosen from 7 for a low energy and a wide gap. First the learned potential PET-MAD-S 1.6 quenched them from the melt at about 70 K/ps, with springs to keep hot anions from pairing. r²SCAN then aged each by keeping whichever of over 100 local disturbances lowered it, and r²SCAN+rVV10 relaxed it to zero stress. Plain r²SCAN then relaxed its atoms once more. Each site is a random O atom of a cell. The film only relaxes about the defect, and isn't melted or annealed with it, so an impurity that was there during growth may be bonded otherwise. Our plane-wave PAW DFT code relaxed each charge at fixed volume and spin, first in r²SCAN (500 eV) from distorted starts and from the neighbouring charges' structures, and then in HSE06 (450 eV) from the best of those, at Γ. Spin–orbit coupling and zero-point motion are left out. Charged cells have Kumagai and Oba's correction, and vertical levels that of Gake et al., both in our own code, with the film's dielectric constants from perturbation theory in r²SCAN, at Γ in one to three of its cells. A carrier that is trapped away from the defect gets a point charge of its own, even in a neutral cell. Where such a neutral has one pair and no spin, the defect's point charge is shifted by the dipole of the ions' moves. With a distant carrier the correction is rough, and can be off by more than the error stated below.", "known_error": "In our tests, mostly on vacancies, H and main-group guests in oxides and nitrides, a site's thermodynamic level in HSE06 moved by 0.05 eV in VASP at the same structures (root mean square), by 0.2 in a cell four times as large, and by 0.2 with 60% more starts, which moved a mean of six sites by 0.1. Most hardly moved, and a few by 1 eV or more. Those starts moved HSE06's vertical levels by 0.4 eV, and formation energies in both HSE06 and r²SCAN by 0.2, apart from two sites in Si₃N₄. Where we compared them, HSE06's gaps of such cells lay from about 1.5 eV under measured ones (SiO₂ and AlN) to about 1 over (Nb₂O₅), so whether a level near an edge is in a real film's gap isn't settled.", "check_against_measurements": "In HSE06, eleven vertical levels in amorphous oxides were 0.9 eV from measured absorption, photoemission and detrapping energies (root mean square), which misses our bar of 0.6, though an absorption also has the attraction that these leave out. The error in a change was 1.2 eV, against 2.1 for predicting none. HSE06's thermodynamic levels in two silicate glasses failed against redox potentials in melts: under 80% of pairs were in order, and changes were worse than predicting none. A melt compensates each charge and these cells don't, and the errors follow the defect's charge, by about 1 eV for each unit.", "definitions": "A level is the Fermi level at which two relaxed charges are equal in energy, whatever barrier lies between them. A vertical level keeps the atoms of its first charge, and has no attraction between electron and hole. Each method's edges are its own highest filled and lowest empty levels of the same cell with nothing added. They can be tail states, and they and the film's own traps can lie on the miscoordinated atoms that a fast quench leaves. U is the level at which a charge gains an electron less that at which it loses one. It is given only at sites where every carrier is on or beside the defect, so its mean needn't be the difference of the mean levels. A carrier counts as spread if under about half of it lies in a sphere of 15 atoms' volume. So small a cell can't hold a shallow, hydrogen-like state. A state with no unpaired electron is spin-restricted. Some vertical levels' final states were also tried with two unpaired electrons, of parallel or opposed spins, and the lowest that is on or beside the defect counts. Each method has its own state of each charge, which is the lowest that it found before any correction, except that one with a spread carrier has to be 0.7 eV lower to count, and one with a carrier trapped elsewhere 0.5 eV. Charges that weren't tried can be lower, as the film itself can trap further carriers. A bond is any contact within 0.45 Å of the covalent radii's sum that no third atom bridges at over 80°. But two cations, or two anions, that have two N or O neighbours in common count as bonded only if they share a filled orbital near the gap. Formation energies have the Fermi level at the method's own valence edge, and exchange atoms with black P and O₂ molecules. They leave out what the glass itself gained, where undoing the defect shows a gain. An atom's spin or share is that in its Voronoi cell. Where a state lists contacts between the film's cations, two that have an N or O neighbour in common appear only if they share a filled orbital near the gap. A real bond can be missing from that list.", "charges_tried": ["+1", "0", "−1"], "site": "5 of 6", "place_angstrom": [-0.3, 8.32, -0.33], "bonds_of_the_O_that_was_there_in_r2scan": "W at 1.79, W at 2.02 Å", "the_host_cells_atoms_by_number_of_bonds_in_r2scan": {"O": {"1": 19, "2": 59, "3": 2, "4": 1}, "W": {"4": 2, "5": 11, "6": 14}}, "structure_before_relaxing_made_from_the_r2scan_host": {"lattice_angstrom": [[13.374, -1.443, -0.63], [-1.447, 11.248, -0.849], [-0.595, -0.816, 14.211]], "positions_angstrom": {"O1": [7.93, -0.95, 10.58], "O2": [1.66, 8.28, 4.82], "O3": [2.89, 4.2, 7.18], "O4": [11.06, 7.32, 10.98], "O5": [3.67, 4.47, -1.03], "O6": [5.8, 1.0, 13.65], "O7": [8.21, 0.71, 8.37], "O8": [2.09, 5.77, 5.51], "O9": [-0.54, 13.14, 4.36], "O10": [12.19, 4.43, -0.32], "O11": [3.42, 1.21, 6.12], "O12": [3.46, 5.69, 9.43], "O13": [5.84, 3.75, 13.63], "O14": [7.84, 7.04, 8.69], "O15": [6.9, 5.35, 4.56], "O16": [5.08, 8.54, 5.08], "O17": [1.64, 6.69, -0.65], "O18": [-0.4, 6.8, 5.9], "O19": [3.27, 6.13, 12.15], "O20": [5.88, 5.68, 10.24], "O21": [7.92, 1.1, 1.67], "O22": [0.51, 3.39, 12.7], "O23": [0.62, 9.84, 10.34], "O24": [-3.66, 6.85, 10.05], "O25": [6.2, 7.37, 2.68], "O26": [7.21, 4.53, 8.21], "O27": [2.78, 0.08, 9.19], "O28": [3.03, 1.44, 2.77], "O29": [1.18, 8.39, 12.4], "O30": [1.45, 4.8, 10.67], "O31": [3.33, 8.43, 0.15], "O32": [3.04, 2.9, 9.39], "O33": [4.44, 5.93, 4.45], "O34": [-1.07, 6.34, 11.54], "O35": [5.82, 9.74, 0.2], "O36": [1.35, 10.52, 0.43], "O37": [5.23, 7.59, 11.85], "O38": [3.17, 3.33, 4.43], "O39": [10.3, -0.29, 13.79], "O40": [6.89, 9.04, 7.17], "O41": [3.28, 7.71, 6.97], "O42": [6.28, 10.46, 12.46], "O43": [9.88, 5.69, 12.91], "O44": [1.31, 8.28, 1.88], "O45": [0.8, 8.83, 7.28], "O46": [7.24, 1.49, 10.84], "O47": [0.71, 10.76, 3.5], "O48": [3.08, -0.27, 13.44], "O49": [-1.12, 8.32, 9.1], "O50": [8.71, 9.03, 11.07], "O51": [9.65, 8.48, 6.99], "O52": [9.69, 0.83, 11.44], "O53": [10.35, 3.34, 11.51], "O54": [5.14, 7.86, 8.94], "O55": [5.92, 6.74, 6.68], "O56": [3.69, 9.47, 12.51], "O57": [5.3, 1.23, 9.15], "O58": [9.88, 8.29, 13.41], "O59": [4.44, -0.23, 11.14], "O60": [8.25, 2.56, 13.21], "O61": [5.25, 0.45, 1.33], "O62": [0.55, 3.44, 8.47], "O63": [4.39, 2.77, 0.71], "O64": [1.24, 6.07, 7.99], "O65": [1.91, 1.93, 0.27], "O66": [0.2, -0.36, 9.06], "O67": [4.63, 2.32, 11.52], "O68": [2.16, 1.4, 11.48], "O69": [-0.5, 0.79, 12.27], "O70": [8.54, 5.88, 6.47], "O71": [5.73, 7.0, 0.08], "O72": [8.07, 6.54, 11.33], "O73": [2.95, 8.22, 10.38], "O74": [3.34, 9.81, 3.1], "O75": [7.71, 7.84, 4.97], "O76": [8.01, 3.16, 5.9], "O77": [7.95, 3.98, 10.74], "O78": [5.28, 4.11, 6.17], "O79": [11.86, 4.17, 8.28], "O80": [4.6, 10.06, 7.61], "W81": [3.67, 4.66, 5.5], "W82": [8.65, 2.47, 11.57], "W83": [4.74, 2.51, 13.33], "W84": [8.14, 7.74, 6.88], "W85": [-2.12, 6.05, 13.2], "W86": [4.94, 8.34, 6.91], "W87": [11.49, 5.44, 9.33], "W88": [2.47, 1.43, 4.72], "W89": [1.18, 7.13, 6.41], "W90": [7.0, 0.33, 0.49], "W91": [0.9, 1.63, 12.73], "W92": [4.37, 6.98, 10.23], "W93": [9.6, 7.51, 11.92], "W94": [9.35, -0.67, 12.45], "W95": [2.31, 9.73, 11.35], "W96": [3.53, 1.15, 1.07], "W97": [1.75, 9.27, 3.33], "W98": [6.15, 7.06, 4.34], "W99": [7.21, 4.58, 6.31], "W100": [3.75, 1.37, 10.01], "W101": [1.88, 4.44, 8.73], "W102": [7.6, 5.56, 9.77], "W103": [1.95, 4.88, 12.42], "W104": [5.0, 8.32, -0.67], "W105": [-0.01, 9.82, 8.62], "W106": [1.42, 8.78, -0.11], "W107": [7.07, 0.12, 9.47], "P108": [-0.3, 8.32, -0.33]}}, "gap_in_hse06_ev": 3.59, "gap_in_r2scan_ev": 2.62, "levels": [{"charges": "+1/0", "above_valence_edge_in_hse06_ev": 3.26, "below_conduction_edge_in_hse06_ev": 0.33, "notes_on_hse06": ["Here a carrier lies mainly on the film's atoms beyond the defect's first neighbours at charge 0, in a trap that the film has anyway or that the defect made."]}, {"charges": "0/−1", "above_valence_edge_in_hse06_ev": 3.51, "below_conduction_edge_in_hse06_ev": 0.08, "notes_on_hse06": ["Here a carrier lies mainly on the film's atoms beyond the defect's first neighbours at charge 0 and −1, in a trap that the film has anyway or that the defect made."]}], "states_in_hse06": [{"charge": "+1", "unpaired_electrons": 0, "carriers": "on or beside the defect", "lowest_of_the_charges_tried_at_fermi_levels": "below 3.26 eV", "correction_included_in_hse06_ev": 0.13, "bonds_of_the_added_P": "O at 1.58, O at 1.60, W at 2.53 Å", "new_bonds_between_anions": ["O4–P108 at 1.58 Å", "O34–P108 at 1.60 Å"], "other_minima": [{"uncorrected_energy_over_this_in_hse06_ev": -0.07, "unpaired_electrons": 2, "carriers": "some trapped elsewhere in the film"}, {"uncorrected_energy_over_this_in_hse06_ev": 0.37, "unpaired_electrons": 0}], "unpaired_electrons_tried_in_either_method": [0, 2], "starts": {"HSE06": 5, "r²SCAN": 17}, "largest_force_ev_per_angstrom": 0.031, "relaxed_positions_of_atoms_that_moved_over_0.15_angstrom": {"O1": [6.73, -0.67, 10.49], "O2": [1.34, 8.35, 4.82], "O3": [2.99, 4.3, 7.25], "O4": [10.87, 7.57, 12.95], "O5": [3.84, 4.64, -1.02], "O6": [5.91, 0.9, 13.68], "O7": [8.01, 1.35, 9.11], "O9": [-0.98, 13.14, 3.94], "O10": [12.55, 4.29, -0.9], "O11": [2.74, 1.25, 6.2], "O12": [3.64, 5.7, 9.47], "O13": [5.91, 3.62, 13.74], "O14": [7.97, 7.03, 8.12], "O15": [6.68, 5.25, 4.16], "O16": [4.97, 8.45, 4.78], "O17": [1.79, 6.75, -0.54], "O18": [-0.43, 6.76, 6.07], "O20": [6.14, 5.88, 9.83], "O21": [7.99, 1.01, 1.87], "O22": [0.68, 3.46, 12.84], "O23": [0.5, 9.7, 10.53], "O24": [-3.57, 6.87, 9.36], "O25": [5.75, 7.23, 2.33], "O26": [7.2, 4.53, 7.75], "O27": [2.4, 0.06, 9.34], "O31": [3.57, 8.43, 0.2], "O32": [2.87, 2.86, 9.46], "O33": [4.23, 5.84, 4.29], "O34": [-1.36, 7.3, 12.03], "O35": [5.95, 9.73, 0.09], "O36": [1.59, 10.56, 0.52], "O37": [5.32, 7.59, 11.61], "O38": [2.81, 3.37, 4.53], "O39": [10.53, 0.37, 13.89], "O40": [6.93, 8.95, 6.73], "O41": [3.27, 7.97, 6.79], "O42": [6.56, 10.6, 12.65], "O43": [9.53, 5.46, 12.82], "O44": [1.15, 8.29, 1.85], "O46": [7.02, 2.06, 11.62], "O47": [0.43, 10.79, 3.4], "O49": [-0.85, 7.82, 9.24], "O50": [8.9, 9.08, 11.74], "O51": [9.66, 8.42, 6.17], "O52": [9.4, 0.54, 11.27], "O53": [11.41, 3.77, 10.39], "O54": [5.14, 8.01, 8.65], "O55": [5.77, 6.67, 6.38], "O57": [5.0, 1.21, 9.18], "O58": [7.83, 7.4, 13.54], "O59": [4.18, -0.3, 11.09], "O60": [9.54, 3.0, 12.14], "O61": [5.37, 0.48, 1.42], "O62": [0.57, 3.67, 8.47], "O64": [1.37, 6.21, 8.08], "O66": [-0.14, -0.85, 9.53], "O67": [4.34, 2.13, 11.63], "O68": [1.89, 1.31, 11.55], "O69": [-0.76, 1.08, 12.59], "O70": [8.45, 5.81, 5.92], "O71": [5.96, 6.99, -0.17], "O72": [8.45, 6.59, 10.74], "O74": [3.07, 9.88, 3.22], "O75": [7.5, 7.72, 4.46], "O76": [7.9, 3.06, 5.45], "O77": [8.23, 3.89, 10.04], "O78": [5.21, 4.02, 5.9], "O79": [11.72, 3.85, 7.62], "O80": [4.85, 10.3, 6.94], "W82": [8.5, 2.28, 10.86], "W83": [4.85, 2.37, 13.43], "W84": [8.16, 7.68, 6.25], "W85": [-2.39, 5.77, 12.87], "W86": [4.99, 8.3, 6.63], "W87": [11.46, 4.89, 8.91], "W88": [2.09, 1.47, 4.65], "W90": [7.09, 0.29, 0.66], "W91": [0.78, 1.69, 12.93], "W92": [4.42, 7.17, 10.05], "W93": [9.02, 7.19, 12.37], "W94": [9.62, -0.5, 12.77], "W96": [3.58, 1.06, 1.21], "W97": [1.49, 9.32, 3.33], "W98": [5.86, 6.94, 3.97], "W99": [7.13, 4.49, 5.84], "W100": [3.35, 1.33, 10.2], "W101": [1.94, 4.58, 8.81], "W102": [7.73, 5.6, 9.2], "W103": [2.1, 4.95, 12.49], "W104": [5.1, 8.27, -0.8], "W105": [-0.14, 9.57, 8.86], "W106": [1.65, 8.7, -0.01], "W107": [6.55, 0.25, 9.1], "P108": [-0.79, 8.72, -0.69]}}, {"charge": "0", "unpaired_electrons": 1, "carriers": "some trapped elsewhere in the film", "lowest_of_the_charges_tried_at_fermi_levels": "above 3.26 eV and below 3.51 eV", "correction_included_in_hse06_ev": 0.04, "bonds_of_the_added_P": "O at 1.58, O at 1.60, W at 2.53 Å", "new_bonds_between_anions": ["O4–P108 at 1.58 Å", "O34–P108 at 1.60 Å"], "atoms_with_most_spin": [{"atom": "W100", "spin": 0.5, "from_the_added_atom_angstrom": 7.0, "bonds": "O at 1.80, O at 1.86, O at 1.93, O at 1.97, O at 2.01, O at 2.03 Å"}, {"atom": "W101", "spin": 0.21, "from_the_added_atom_angstrom": 6.8, "bonds": "O at 1.68, O at 1.86, O at 1.95, O at 2.01, O at 2.02, O at 2.15 Å"}], "unpaired_electrons_tried_in_either_method": [1], "starts": {"HSE06": 3, "r²SCAN": 17}, "largest_force_ev_per_angstrom": 0.028, "relaxed_positions_of_atoms_that_moved_over_0.15_angstrom": {"O1": [6.74, -0.67, 10.49], "O2": [1.31, 8.36, 4.82], "O3": [3.07, 4.33, 7.21], "O4": [10.85, 7.57, 12.97], "O5": [3.81, 4.62, -1.06], "O7": [8.02, 1.36, 9.12], "O9": [-0.99, 13.17, 3.91], "O10": [12.52, 4.28, -0.86], "O11": [2.71, 1.29, 6.22], "O12": [3.63, 5.68, 9.49], "O13": [5.89, 3.61, 13.72], "O14": [7.98, 7.05, 8.14], "O15": [6.76, 5.3, 4.13], "O16": [5.01, 8.49, 4.78], "O17": [1.75, 6.75, -0.54], "O18": [-0.42, 6.69, 6.11], "O20": [6.13, 5.87, 9.81], "O21": [7.96, 1.01, 1.85], "O22": [0.65, 3.47, 12.85], "O23": [0.5, 9.66, 10.52], "O24": [-3.55, 6.9, 9.44], "O25": [5.79, 7.29, 2.33], "O26": [7.24, 4.54, 7.74], "O27": [2.36, 0.03, 9.35], "O31": [3.55, 8.42, 0.22], "O32": [2.82, 2.9, 9.5], "O33": [4.29, 5.88, 4.26], "O34": [-1.38, 7.29, 12.05], "O35": [5.92, 9.72, 0.09], "O36": [1.57, 10.56, 0.53], "O37": [5.3, 7.57, 11.61], "O38": [2.83, 3.38, 4.52], "O39": [10.49, 0.37, 13.93], "O40": [6.93, 8.98, 6.77], "O41": [3.28, 7.97, 6.77], "O42": [6.54, 10.6, 12.64], "O43": [9.51, 5.45, 12.84], "O44": [1.13, 8.29, 1.87], "O46": [7.01, 2.05, 11.62], "O47": [0.43, 10.81, 3.42], "O49": [-0.82, 7.76, 9.24], "O50": [8.89, 9.08, 11.76], "O51": [9.66, 8.46, 6.18], "O52": [9.4, 0.55, 11.28], "O53": [11.4, 3.74, 10.43], "O54": [5.12, 8.01, 8.65], "O55": [5.8, 6.7, 6.38], "O57": [5.02, 1.21, 9.16], "O58": [7.82, 7.4, 13.57], "O59": [4.18, -0.34, 11.09], "O60": [9.52, 3.0, 12.16], "O62": [0.58, 3.7, 8.36], "O64": [1.43, 6.22, 8.06], "O66": [-0.17, -0.92, 9.53], "O67": [4.34, 2.11, 11.63], "O68": [1.83, 1.3, 11.56], "O69": [-0.82, 1.09, 12.59], "O70": [8.47, 5.85, 5.94], "O71": [5.94, 6.98, -0.16], "O72": [8.41, 6.59, 10.78], "O74": [3.06, 9.87, 3.26], "O75": [7.52, 7.77, 4.48], "O76": [7.93, 3.1, 5.42], "O77": [8.22, 3.9, 10.05], "O78": [5.26, 4.06, 5.85], "O79": [11.65, 3.81, 7.66], "O80": [4.84, 10.3, 6.94], "W82": [8.49, 2.28, 10.86], "W83": [4.8, 2.37, 13.42], "W84": [8.16, 7.71, 6.26], "W85": [-2.41, 5.76, 12.9], "W86": [5.0, 8.32, 6.63], "W87": [11.46, 4.87, 8.94], "W88": [2.09, 1.49, 4.65], "W90": [7.05, 0.29, 0.64], "W91": [0.73, 1.69, 12.92], "W92": [4.41, 7.16, 10.05], "W93": [8.99, 7.19, 12.39], "W94": [9.61, -0.49, 12.78], "W96": [3.54, 1.06, 1.2], "W97": [1.47, 9.32, 3.35], "W98": [5.88, 6.97, 3.96], "W99": [7.14, 4.52, 5.82], "W100": [3.35, 1.26, 10.21], "W101": [2.01, 4.44, 8.84], "W102": [7.73, 5.61, 9.19], "W104": [5.08, 8.26, -0.8], "W105": [-0.14, 9.54, 8.85], "W106": [1.63, 8.69, 0.01], "W107": [6.56, 0.26, 9.1], "P108": [-0.81, 8.71, -0.68]}}, {"charge": "−1", "unpaired_electrons": 2, "carriers": "some trapped elsewhere in the film", "lowest_of_the_charges_tried_at_fermi_levels": "above 3.51 eV", "correction_included_in_hse06_ev": -0.18, "bonds_of_the_added_P": "O at 1.58, O at 1.60, W at 2.52 Å", "new_bonds_between_anions": ["O4–P108 at 1.58 Å", "O34–P108 at 1.60 Å"], "atoms_with_most_spin": [{"atom": "W100", "spin": 0.51, "from_the_added_atom_angstrom": 7.1, "bonds": "O at 1.79, O at 1.87, O at 1.93, O at 1.97, O at 2.00, O at 2.04 Å"}, {"atom": "W102", "spin": 0.37, "from_the_added_atom_angstrom": 5.7, "bonds": "O at 1.75, O at 1.87, O at 1.92, O at 1.94, O at 1.98, O at 2.15 Å"}, {"atom": "W82", "spin": 0.26, "from_the_added_atom_angstrom": 5.8, "bonds": "O at 1.68, O at 1.83, O at 1.84, O at 2.02, O at 2.04 Å"}, {"atom": "W101", "spin": 0.2, "from_the_added_atom_angstrom": 6.7, "bonds": "O at 1.68, O at 1.86, O at 1.93, O at 2.02, O at 2.03, O at 2.13 Å"}], "other_minima": [{"uncorrected_energy_over_this_in_hse06_ev": 0.12, "unpaired_electrons": 0}, {"uncorrected_energy_over_this_in_hse06_ev": 0.84, "unpaired_electrons": 0, "carriers": "on or beside the defect"}], "unpaired_electrons_tried_in_either_method": [0, 2], "starts": {"HSE06": 3, "r²SCAN": 13}, "largest_force_ev_per_angstrom": 0.038, "relaxed_positions_of_atoms_that_moved_over_0.15_angstrom": {"O1": [6.74, -0.69, 10.49], "O2": [1.34, 8.39, 4.82], "O3": [3.04, 4.33, 7.21], "O4": [10.89, 7.57, 12.96], "O5": [3.84, 4.64, -1.05], "O7": [8.02, 1.32, 9.11], "O8": [2.13, 5.93, 5.53], "O9": [-1.0, 13.16, 3.87], "O10": [12.55, 4.28, -0.85], "O11": [2.69, 1.29, 6.2], "O13": [5.9, 3.62, 13.76], "O14": [8.0, 7.02, 8.17], "O15": [6.75, 5.23, 4.17], "O16": [4.99, 8.44, 4.77], "O17": [1.78, 6.75, -0.54], "O18": [-0.39, 6.72, 6.09], "O19": [3.32, 6.28, 12.14], "O20": [6.08, 5.81, 9.89], "O21": [7.97, 1.01, 1.88], "O22": [0.68, 3.47, 12.87], "O23": [0.53, 9.66, 10.52], "O24": [-3.55, 6.91, 9.57], "O25": [5.9, 7.22, 2.33], "O26": [7.19, 4.51, 7.76], "O27": [2.39, 0.04, 9.36], "O29": [1.29, 8.38, 12.52], "O31": [3.57, 8.42, 0.22], "O32": [2.83, 2.91, 9.49], "O33": [4.29, 5.85, 4.25], "O34": [-1.34, 7.29, 12.04], "O36": [1.58, 10.55, 0.54], "O37": [5.32, 7.6, 11.62], "O38": [2.8, 3.39, 4.51], "O39": [10.49, 0.4, 13.96], "O40": [6.91, 8.94, 6.77], "O41": [3.27, 7.99, 6.8], "O42": [6.53, 10.6, 12.67], "O43": [9.54, 5.44, 12.79], "O44": [1.16, 8.29, 1.88], "O46": [7.03, 2.04, 11.67], "O47": [0.43, 10.81, 3.4], "O49": [-0.84, 7.8, 9.24], "O50": [8.91, 9.11, 11.81], "O51": [9.67, 8.39, 6.27], "O52": [9.42, 0.5, 11.29], "O53": [11.48, 3.73, 10.42], "O54": [5.12, 7.98, 8.66], "O55": [5.75, 6.66, 6.4], "O57": [5.03, 1.21, 9.17], "O58": [7.88, 7.4, 13.65], "O59": [4.2, -0.32, 11.11], "O60": [9.6, 2.98, 12.13], "O62": [0.56, 3.71, 8.39], "O64": [1.41, 6.23, 8.07], "O66": [-0.14, -0.87, 9.54], "O67": [4.36, 2.13, 11.64], "O68": [1.85, 1.31, 11.57], "O69": [-0.81, 1.1, 12.58], "O70": [8.47, 5.79, 5.95], "O71": [5.96, 6.99, -0.17], "O72": [8.32, 6.65, 10.84], "O74": [3.08, 9.91, 3.26], "O75": [7.52, 7.71, 4.54], "O76": [7.92, 3.03, 5.52], "O77": [8.19, 3.89, 10.09], "O78": [5.23, 4.01, 5.86], "O79": [11.59, 3.86, 7.64], "O80": [4.83, 10.29, 6.93], "W82": [8.48, 2.25, 10.87], "W83": [4.83, 2.37, 13.43], "W84": [8.16, 7.64, 6.37], "W85": [-2.37, 5.75, 12.89], "W86": [4.99, 8.3, 6.59], "W87": [11.46, 4.88, 8.97], "W88": [2.08, 1.49, 4.63], "W90": [7.07, 0.29, 0.66], "W91": [0.75, 1.69, 12.93], "W92": [4.43, 7.15, 10.06], "W93": [9.01, 7.2, 12.42], "W94": [9.62, -0.48, 12.82], "W96": [3.56, 1.05, 1.2], "W97": [1.49, 9.34, 3.35], "W98": [5.94, 6.9, 3.97], "W99": [7.14, 4.47, 5.91], "W100": [3.37, 1.27, 10.22], "W101": [2.01, 4.44, 8.84], "W102": [7.71, 5.57, 9.31], "W103": [2.08, 4.96, 12.48], "W104": [5.1, 8.27, -0.8], "W105": [-0.14, 9.55, 8.86], "W106": [1.64, 8.69, 0.01], "W107": [6.56, 0.23, 9.1], "P108": [-0.78, 8.7, -0.68]}}]}